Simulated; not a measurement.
{"formula": "CsMnH3", "space_group": "P6_3/mmc", "property": "refractive index and optical absorption", "method": {"name": "r²SCAN by independent particles, moved to HSE06's gap, without excitons, local fields, phonons or spin–orbit coupling", "program": "dft", "known_error": "We have no test on magnets, and in our tests on 54 other crystals with direct gaps over 1.2 eV, it missed the refractive index measured below the gap by 3% on average."}, "notes": ["In a magnet one shift for all transitions is crude, and those within an ion's own shell, which colour many such crystals, are missing.", "The onsets share the error of HSE06's gap. In our tests on 44 magnetic insulators of 3d metals, HSE06 missed the measured gap, mostly an edge of absorption, by 0.7 eV on average, and was usually too wide.", "The remaining notes are on the crystal's structure and ground state.", "r²SCAN can choose the wrong magnetic order, or give one to a crystal that really has none."], "caution": "Some of these results are doubtful; see the notes after them.", "values": {"refractive_index_at_long_wavelengths": 1.92, "electronic_permittivity": 3.67, "refractive_index_at_589_nm": 2.05, "refractive_index_at_589_nm_by_polarisation": {"across c": 1.94, "along c": 2.24}, "birefringence_at_long_wavelengths": 0.23, "birefringence_at_589_nm": 0.303, "abbe_number": null, "onset_of_direct_absorption_at_1_per_μm_eV": 2.74, "onset_above_band_gap_eV": 0.33, "onset_of_direct_absorption_at_10_per_μm_eV": 3.01, "direct_absorption_at_589_nm_per_μm": 0, "efficiency_of_an_ideal_solar_cell_0.5_μm_thick_by_direct_absorption_percent": 7.9}, "structure": {"cell": {"a": 6.381, "c": 5.151}, "sites": [["Cs", "2c", "1/3", "2/3", 0.25], ["Mn", "2a", 0, 0, 0], ["H", "6h", 0.8712, 0.7424, 0.25]], "relaxed_in": "r²SCAN", "starting_structure": "a calculated one, made by putting other elements into a structure from the Materials Project or the Crystallography Open Database and relaxing it with the learned potential PET-OMat"}, "ground_state": {"method": "r²SCAN", "program": "dft", "energy_above_hull_meV_per_atom": 11, "magnetic_order": "antiferromagnetic"}, "notes_on_the_results": {"notes": ["Every transition is moved up by 1.15 eV, which makes the least direct gap 2.41 eV, as in HSE06. That is also its band gap.", "The transition across r²SCAN's least direct gap is forbidden or nearly so: its Kane energy 2|p|²/m is under 0.01 eV. The first transition at that point whose mean Kane energy is 1 eV or more lies 2.31 eV higher.", "Direct absorption that is under 1 per μm, but can still matter in a thick piece, begins at the least direct gap of 2.41 eV.", "The polarisations' onsets lie close together: their spread, from where one reaches 1 per μm to where all do, is 0.06 eV.", "Up to 9 eV, the mean ε₂, smoothed by 0.1 eV, has 5 peaks, of which the lowest in energy and the most prominent are 4.1 at 3.5 eV, 4.0 at 4.5 eV, 3.8 at 5.9 eV and 3.6 at 8.7 eV.", "The mean index rises by 0.1637 from 656 to 486 nm, for an Abbe number of 6.4, which doesn't count, since the crystal absorbs at or near those wavelengths.", "Sunlight (AM1.5G) offers 7.4 mA/cm² above the band gap of 2.41 eV, of which a film 500 nm thick on a mirror, with no reflection at its front, absorbs 4.1. With only the radiative loss of a perfect absorber with that gap, a film's efficiency would be 7.9%.", "The order of its spins splits polarisations that the given structure makes alike, so the spread of the onsets is unsure, and the birefringence may owe something to that order.", "The remaining notes are on the crystal's structure and ground state.", "Against the structure on which the magnetic orders were first compared, the lowest one's relaxation strains the crystal by up to 2.8% and shifts atoms by up to 0.06 Å.", "Without a U, the gap in r²SCAN of a compound with moments on an open d shell can be several times too narrow."]}, "run_times": {"this_property": ["HSE06 single point with band energies (20 atoms, 24 k-points, bands at 5 k-points, spin-polarised): 28 s on 16 vCPUs (AMD EPYC).", "r²SCAN single point with independent-particle optics (20 atoms, 108 k-points, 146 bands, k·p interpolation between the k-points, spin-polarised): 68 s on 16 vCPUs (AMD EPYC).", "r²SCAN single point with independent-particle optics (20 atoms, 108 k-points, 1 k-point for the optics, 48 empty bands, spin-polarised): 21 s on 16 vCPUs (AMD EPYC).", "Together these used 31 vCPU-minutes."]}}